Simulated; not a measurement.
{"property": "binding of a point defect to a dislocation", "host": "AlAs", "host_structure": "zinc-blende", "dislocation": "perfect 60° dislocation", "burgers_vector": "1/2⟨110⟩, 4.02 Å long", "line": "⟨110⟩", "glide_plane": "{111}", "core": "As core", "form": "glide set, with a 5/7 ring and a single period (rings as seen along the line)", "defect": "interstitial H", "series": ["Interstitials at the perfect 60° dislocation (As core) in AlAs, by defect", "Interstitial H at the dislocations of AlAs, by dislocation"], "definition": "The defect's energy in the perfect crystal less that at its best place found at the core, each over the same cell without it, so that a positive value means attraction. The defect is defined by the atoms added and removed, and may take any shape. The main value has the Fermi level at the middle of each method's own gap, and on each side the charge that HSE06 makes stable there, among those found. The cores' own bands keep their filling.", "cell": "A periodic cell of 576 atoms, 16.1 Å long along the line, has two straight dislocations of opposite sign. Each lies 20 Å from the nearest other, and the cell was strained to cancel its mean stress, except along the line. They were begun undissociated, and the cell is too small for widely split partials. The two cores are chemically unlike, and can carry opposite charges, which shifts each one's electrostatic potential. One dislocation takes the defect.", "method": "Plane-wave PAW DFT in our DFT code, at 0 K, with no vibrations or spin–orbit coupling. Every run has a cutoff of 330 eV (the middle of its fade, and below the program's default for many elements), with our DFT code's larger frozen core for As, and Gaussian smearing of 0.01 eV. r²SCAN relaxed the structures, at its own lattice. The values in HSE06 and a dielectric-dependent r²SCAN hybrid (12.1% exact exchange, which is 1/ε∞ in r²SCAN) are single points on those. Each supercell's energy follows our DFT code's search for lower electronic states, magnetic ones included. The reference is a perfect supercell of 576 atoms with the same length along the line. Forces are under 0.02 eV/Å, at the k-point (¼, ¼, ¼). Charged cells have Kumagai and Oba's correction, with r²SCAN's static permittivity (a mean of 10.3), and the two cells are aligned by the potential at the atoms farthest from the cores. A charge counts only where our own test finds its carriers bound to the defect, and not spread through the cell or along a core. A carrier that only a hybrid's own relaxation would trap is missed.", "search": "At the core the learned potential PET-MAD made 96 relaxations, from unlike hollows and other places and from random leaps. At each charge of the main search another learned potential relaxed 76 starts. DFT relaxed 28 structures: the lowest of those, and at other charges its own lowest and some with a bond opened. The perfect crystal was searched likewise, with 12 in DFT.", "known_errors": "This kind of calculation missed its small check against measurements. In Si, r²SCAN binds neutral O 44% and neutral B 90% more strongly than measured, and neutral Au 53% more weakly, though measurements average over sites. A weaker check of sites, mostly against images of nitride alloys, passed with 9 of 10: in eight cases in GaN, AlN and diamond (four from one experiment) r²SCAN puts the solute on the observed side of the core, as its size alone would, and in GaN it picks the dislocation that gathers more Al, but not the one that gathers more Mg. Binding energies in other hosts, and the charge levels, are unchecked. In 15 repeats, a cell with 1.8 times the atoms changed r²SCAN's binding by 0.025 eV (3%) on average, and by up to 0.08 eV (20%) for a charged dopant in GaAs. In 5, a longer line changed it by 0.016 eV (1%) on average. In 29 random cases, two searches from different seeds, one twice as wide and neither with exchanges of atoms, gave main values within 0.05 eV in 25. For a vacancy and an interstitial in SiC they differed by 0.6 and 0.7 eV (19 and 66%). In 6 cases the energy at some charge differed by over 0.1 eV, so the other charges and the levels are less sure. On 67 bindings in 14 semiconductors, r²SCAN in VASP differed by 0.024 eV (2%) on average, and at most by 0.18 eV (43%), for Cu in InP. That leaves out five in which VASP ended in another spin state, and those in which it gave no value. In 58 tests of r²SCAN, PBEsol and RPBE on small cells, these settings gave forces within 0.5% of those at 600 eV with the default cores.", "doubts": ["A charged defect's binding here includes the electrostatic potential of a charged line, which depends on the distance to the other core, and in a real crystal on its screening."], "charge": {"at_the_core": 1, "in_the_perfect_crystal": -1}, "binding_energy_eV": {"r²SCAN": 1.38, "HSE06": 1.56, "dielectric-dependent r²SCAN hybrid": 1.53}, "agreement": "All find attraction. They span 0.18 eV, or 12% of their mean size.", "by_charge": {"+3": {"r²SCAN at the core": "1 As at 1.52 Å, 0.0 μB, but not stable while the clean core is neutral, so the core itself may hold these carriers", "r²SCAN in the perfect crystal": "not calculated"}, "+2": {"r²SCAN at the core": "1 As at 1.52 Å, 1.0 μB, but not stable while the clean core is neutral, so the core itself may hold these carriers", "r²SCAN in the perfect crystal": "not calculated"}, "+1": {"r²SCAN at the core": "1 As at 1.52 Å, 0.0 μB", "r²SCAN in the perfect crystal": "1 As + 1 Al at 1.54–1.83 Å, 0.0 μB", "binding_eV": {"r²SCAN": 1.56, "HSE06": 1.57}}, "0": {"r²SCAN at the core": "2 Al at 1.78–1.84 Å, 1.0 μB, and metastable, as freeing carriers to a band gains 0.42 eV", "r²SCAN in the perfect crystal": "2 Al + 1 As at 1.99–2.22 Å, 1.0 μB"}, "−1": {"r²SCAN at the core": "2 Al at 1.81–1.82 Å, 0.0 μB", "r²SCAN in the perfect crystal": "2 Al at 1.85–1.86 Å, 0.0 μB", "binding_eV": {"r²SCAN": 0.33, "HSE06": 0.29}}, "−3": {"r²SCAN at the core": "changes the other dislocation's bonds, probably by passing carriers to it", "r²SCAN in the perfect crystal": "leaves electrons in a band"}}, "charge_levels": {"about": "Transitions between the charges that count, in eV above the perfect crystal's valence edge, so with no shallow, hydrogen-like ones. HSE06 has only the charges that r²SCAN makes stable, or nearly so, in or near its gap, at the core or in the crystal. The core's are given only within the window in which the clean core stays neutral, as judged by the clean array's bands and by opening or forming a bond to trap two carriers, with like trials of one. Here it's narrowed by a deeper trap, which separate runs found by relaxing a guest's charged form without the guest.", "r²SCAN": {"crystal's_gap": 1.81, "in_the_perfect_crystal": {"+1/−1": 0.81}, "window": [0.59, 1.35], "at_the_core": "none found", "binding_eV_with_the_Fermi_level_at_the_window's_ends": [1.56, 0.49]}, "HSE06": {"crystal's_gap": 2.09, "in_the_perfect_crystal": {"+1/−1": 1.04}, "window": [0.83, 1.65], "at_the_core": "none found", "binding_eV_with_the_Fermi_level_at_the_window's_ends": [1.57, 0.35]}}, "by_place": {"about": "r²SCAN's binding at each unlike place that it relaxed, with the charge +1 there and in the perfect crystal.", "columns": ["x from the core's middle (Å)", "y", "the clean site's volume (% over the crystal's)", "nearest atoms", "binding (eV)"], "rows": [[0.6, 0.2, -1.6, "1 As at 1.52 Å", 1.56], [-3.5, -0.1, -2.5, "1 As at 1.51 Å", 1.2], [3.7, -0.2, 0.6, "1 As at 1.52 Å", 1.12], [1.1, -0.8, 0.1, "1 As at 1.54 Å", 1.07], [0.5, 0.1, -1.6, "1 As at 1.52 Å", 0.99], [0.1, 4.5, 7.1, "2 Al at 1.77–1.83 Å", 0.4], [0.0, 4.5, 7.1, "2 Al at 1.77–1.79 Å, with 2 μB, for 0 in the crystal", -0.05]]}, "structures_in_r²SCAN": {"about": "Of the main states. Atoms are given in Å from the guest, with z along the line, and at the core y normal to {111}. The crystal's nearest neighbours are 2.46 Å apart. An interstitial's clean site is the six nearest atoms of the clean cell. A Löwdin charge depends on its basis, and suits only a comparison of the two places.", "clean_core": {"period_ang": 4.02, "in_8.03_ang_of_line": {"rings_of_3_4_5_or_7_atoms": {"5": 2, "7": 6}, "atoms_without_their_four_usual_neighbours": {"As bonded to 2 Al and 1 As": 2, "As bonded to 3 Al and 1 As": 2}}, "shortest_and_longest_bonds_ang": {"Al–As": [2.38, 2.6], "As–As": [2.46, 2.46]}, "least_and_greatest_bond_angle_deg": [81, 135]}, "at_the_core": {"ang_from_the_core's_middle": 0.6, "side": "level with its middle", "clean_site's_Voronoi_volume_percent_over_the_crystal's": -1.6, "electron's_potential_energy_at_the_clean_site_over_the_far_atoms'_eV": 0.13, "nearest_atoms": "1 As at 1.52 Å", "host_atoms_that_moved_over_0.3_bonds": 0, "Lowdin_charge_e": 0.02, "moment_added_to_the_cell_muB": 0.0, "charge_correction_eV": 0.07, "atoms": ["H 0.00 0.00 0.00", "As 0.28 -0.54 -1.39", "As -1.92 -0.46 1.78", "Al -2.82 0.66 -0.19", "As -2.02 -0.45 -2.20", "As 0.20 -0.35 3.04", "Al 2.36 0.66 -1.87", "Al 0.71 -2.93 -0.91", "Al 2.23 0.57 2.17", "As 3.48 -0.24 0.24", "As -2.08 3.05 -0.18", "Al 0.44 3.78 -0.03", "As 1.74 3.02 1.99", "As 1.74 3.05 -2.02", "Al -2.49 -2.84 1.50", "As -1.51 -3.74 -0.56", "As 1.83 -3.58 1.11", "Al 0.69 -2.74 3.13"]}, "in_the_perfect_crystal": {"nearest_atoms": "2 Al at 1.85–1.86 Å", "host_atoms_that_moved_over_0.3_bonds": 0, "Lowdin_charge_e": -0.24, "moment_added_to_the_cell_muB": 0.0, "charge_correction_eV": 0.07, "atoms": ["H 0.00 0.00 0.00", "Al 0.85 -0.78 -1.45", "Al -0.08 1.85 0.15", "Al -2.43 -0.98 0.20", "Al 1.06 -0.98 2.23", "As 1.13 1.59 -1.95", "As -1.34 -1.84 -1.82", "As -2.51 1.47 0.20", "As 1.09 1.46 2.27", "As 2.25 -1.83 0.26", "As -1.27 -1.81 2.22"]}}, "run_times": ["r²SCAN relaxation of the host alone in the dipole's cell, with a search for lower electronic states, in our DFT code (576 atoms): 31 s on one H100.", "a search of a defect's sites and shapes, with the learned potential PET-MAD, 2 runs (576 atoms): 423 to 540 s each on 16 vCPUs (AMD EPYC).", "r²SCAN relaxation of the defect in the dipole's cell, with a search for lower electronic states, in our DFT code, 28 runs (577 atoms): 31 to 207 s each on one H100.", "relaxations with a learned potential, and not DFT, 11 runs (577 atoms): 13 to 27 s each on one shared H100.", "r²SCAN relaxation of the host after the guest has left, in the dipole's cell, with a search for lower electronic states, in our DFT code, 6 runs (576 atoms): 31 to 49 s each on one H100.", "HSE06 single point of the defect in the dipole's cell, with a search for lower electronic states, in our DFT code, 3 runs (577 atoms): 51 to 57 s each on one H100.", "HSE06 single point of the host alone in the dipole's cell, with a search for lower electronic states, in our DFT code (576 atoms): 49 s on one H100.", "r²SCAN relaxation of carriers that the clean core traps, in the dipole's cell, with a search for lower electronic states, in our DFT code, 8 runs (576 atoms): 31 to 216 s each on one H100.", "HSE06 single point of carriers that the clean core traps, in the dipole's cell, with a search for lower electronic states, in our DFT code, 2 runs (576 atoms): 49 to 68 s each on one H100.", "dielectric-dependent r²SCAN hybrid single point of the defect in the dipole's cell, with a search for lower electronic states, in our DFT code (577 atoms): 70 s on one H100.", "dielectric-dependent r²SCAN hybrid single point of the host alone in the dipole's cell, with a search for lower electronic states, in our DFT code (576 atoms): 70 s on one H100.", "r²SCAN relaxation of the host alone in the perfect supercell, with a search for lower electronic states, in our DFT code (576 atoms): 24 s on one H100.", "r²SCAN relaxation of the defect in the perfect supercell, with a search for lower electronic states, in our DFT code, 12 runs (577 atoms): 30 to 60 s each on one H100.", "HSE06 single point of the defect in the perfect supercell, with a search for lower electronic states, in our DFT code, 2 runs (577 atoms): 48 s each on one H100.", "HSE06 single point of the host alone in the perfect supercell, with a search for lower electronic states, in our DFT code (576 atoms): 50 s on one H100.", "dielectric-dependent r²SCAN hybrid single point of the defect in the perfect supercell, with a search for lower electronic states, in our DFT code (577 atoms): 71 s on one H100.", "dielectric-dependent r²SCAN hybrid single point of the host alone in the perfect supercell, with a search for lower electronic states, in our DFT code (576 atoms): 72 s on one H100."]}